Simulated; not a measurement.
{"formula": "Ga3AlP4", "space_group": "P-43m", "property": "a dopant's or impurity's charge states, levels and formation energy", "of": {"defect": "Sn on P's site"}, "series": ["Guests on P's site in Ga3AlP4 (P-43m)", "Sn on P's site in different crystals"], "results": {"r²SCAN": {"method": {"name": "r²SCAN supercell at one k-point, searched from several starting structures in PBEsol, corrected for its size, and set against HSE06's band edges, with the energies of the states that are stable or nearly so from a larger supercell of 96 atoms", "program": "VASP 6.6.1 for the supercells and the alignment of the band edges, and our DFT code for the host's permittivities, gap in HSE06 and competing phases, with our own scripts for the search, the relaxations and the size correction", "known_error": "As it's run here, 23 levels of single acceptors were 0.20 eV from measured ones on average, or 48% of their mean depth, and mostly too deep. It gave no value for 1 more, which may be the harder ones. The tests of the method as it's run here weren't blind: the calculation, and our rules for which values count, were refined after results on those cases had been seen, though nothing was fitted to them. With earlier builds and no larger supercell, a blind test missed our pass mark on 15 acceptors, whose depths were 0.20 eV from measured ones on average (75% of the mean depth), and mostly too large. Formation energies were checked only for 8 interstitial 3d metals in Si, and were 0.43 eV (16%) from measured ones on average, and mostly too low.", "formation_energies": "They are VASP's, all shifted by under 0.01 eV, which is our DFT code's difference from it on single points at a charge of −1, each with its own elements. That is because VASP's PAW files here are lighter."}, "values": {"host_band_gap_in_HSE06_eV": 2.29, "stable_charges": [1, 0, -1], "transition_levels": [{"charges": "+1/0", "above_valence_band_eV": 0.43, "below_conduction_band_eV": 1.85}, {"charges": "0/-1", "above_valence_band_eV": 0.79, "below_conduction_band_eV": 1.5}], "formation_energy_with_fermi_level_at_valence_band_top_eV": {"+3": 2.09, "+2": 1.55, "+1": 1.44, "0": 1.87, "-1": 2.66}, "formation_energy_with_fermi_level_in_mid_gap_eV": 1.52, "growth_for_these_energies": {"favours_the_defect": "most", "chemical_potentials_from_elements_at_0_K_eV": {"Sn": 0.0, "P": -1.05}, "in_equilibrium_with": ["elemental Ga", "elemental Sn", "solid GaP from the Materials Project"]}, "unpaired_electrons": {"+1": 2, "0": 1, "-1": 0}}, "bader_charges": {"method": "Bader's partition of r²SCAN's density in our DFT code, on VASP's structures and spins, in units of e. They are usually much smaller than formal charges.", "by_the_cell's_charge": {"+1": {"guest": -0.24, "atom_that_it_replaces": -1.24, "nearest_neighbours": [{"element": "Ga", "count": 3, "mean_charge": 0.71, "in_the_perfect_crystal": 0.92}, {"element": "Al", "count": 1, "mean_charge": 2.06, "in_the_perfect_crystal": 2.21}]}, "0": {"guest": -0.36, "atom_that_it_replaces": -1.24, "nearest_neighbours": [{"element": "Ga", "count": 3, "mean_charge": 0.67, "in_the_perfect_crystal": 0.92}, {"element": "Al", "count": 1, "mean_charge": 2.05, "in_the_perfect_crystal": 2.21}]}, "−1": {"guest": -0.65, "atom_that_it_replaces": -1.24, "nearest_neighbours": [{"element": "Ga", "count": 3, "mean_charge": 0.64, "in_the_perfect_crystal": 0.92}, {"element": "Al", "count": 1, "mean_charge": 2.1, "in_the_perfect_crystal": 2.21}]}}}, "second_code": {"method": "Our DFT code repeated the stable states in r²SCAN as single points on VASP's structures and spins, with its own PAW files and its own energies of the elements. It then searched each for a lower electronic state, with the spin free and the atoms held. The structures, the band edges, any change in a larger supercell and any hydrogen-like estimate are taken from the first calculation, so those aren't checked.", "levels_above_valence_band": {"(+1/0)": {"VASP_eV": 0.43, "dft_eV": 0.44, "difference_as_percent_of_the_gap": 0.1}, "(0/−1)": {"VASP_eV": 0.79, "dft_eV": 0.79, "difference_as_percent_of_the_gap": -0.2}}, "formation_energy_from_the_elements_in_mid_gap": {"VASP_eV": 2.56, "dft_eV": 2.57, "difference_as_percent": 0.1}, "search_by_charge": {"+1": "It found no state more than 0.05 eV lower.", "0": "It found no state more than 0.05 eV lower.", "−1": "It found no state more than 0.05 eV lower."}}, "g0w0": {"method": "Our DFT code ran G₀W₀ from r²SCAN, without spin–orbit coupling, on the host's own cell, with a k-mesh of 3×3×3, and on the defect's closed shells, with the supercell's 48 sites and one k-point. A closed shell's quasiparticle gives the level with the atoms held, and our own code corrects that for the cell's size, taking its charge as a point. VASP's energy of the relaxation that follows is added where an electron leaves, and subtracted where one arrives. A level that takes several electrons at once is the mean of its steps. These levels weren't converged in the cell's size or checked against measurements, and a d or f level can depend strongly on the functional from which G₀W₀ starts.", "host's_gap_eV": 2.5, "levels": {"(0/−1)": {"r²SCAN's_level_as_percent_of_HSE06's_gap": 35, "G₀W₀'s_level_above_its_valence_band_eV": 0.82, "as_percent_of_its_gap": 33, "steps": [{"from_charge": -1, "to_charge": 0, "G₀W₀'s_level_with_the_atoms_held_eV": 0.51, "r²SCAN's_relaxation_energy_eV": 0.23, "change_in_a_larger_supercell_eV": 0.07}]}}}}, "HSE06": {"method": {"name": "HSE06 supercell at one k-point, with the atoms relaxed from where r²SCAN left them after a search in PBEsol, and corrected for its size, with r²SCAN's changes of energy in a larger supercell of 96 atoms", "program": "Our DFT code, after the semilocal runs in VASP 6.6.1, with our own scripts for the search, the relaxations and the size correction", "known_error": "As it's run here, 22 levels of single acceptors were 0.12 eV from measured ones on average, or 29% of their mean depth. It gave no value for 2 more, which may be the harder ones. The tests of the method as it's run here weren't blind: the calculation, and our rules for which values count, were refined after results on those cases had been seen, though nothing was fitted to them."}, "values": {"host_band_gap_eV": 2.29, "stable_charges": [1, 0, -1], "transition_levels": [{"charges": "+1/0", "above_valence_band_eV": 0.39, "below_conduction_band_eV": 1.9}, {"charges": "0/-1", "above_valence_band_eV": 0.73, "below_conduction_band_eV": 1.55}], "capture_of_a_carrier": {"charge_before": 0, "captures": "electron", "zero_phonon_line_eV": 1.55, "relaxation_energy_eV": 0.32, "mean_phonon_energy_meV": 36, "huang_rhys_factor": 8.9, "classical_barrier_to_nonradiative_capture_eV": 1.17, "emission_peak_if_radiative_eV": 1.23, "emission_width_at_300_K_eV": 0.33}}}, "DD-RSH-CAM": {"method": {"name": "DD-RSH-CAM supercell at one k-point, with the atoms relaxed from where r²SCAN left them after a search in PBEsol, and corrected for its size, with r²SCAN's changes of energy in a larger supercell of 96 atoms", "program": "Our DFT code, after the semilocal runs in VASP 6.6.1, with our own scripts for the search, the relaxations and the size correction", "known_error": "As it's run here, 20 levels of single acceptors were 0.53 eV from measured ones on average, or 122% of their mean depth, and mostly too deep. We count that as a miss. It gave no value for 4 more, which may be the harder ones. The tests of the method as it's run here weren't blind: the calculation, and our rules for which values count, were refined after results on those cases had been seen, though nothing was fitted to them."}, "values": {"host_band_gap_eV": 2.37, "stable_charges": [1, 0, -1], "transition_levels": [{"charges": "+1/0", "above_valence_band_eV": 0.51, "below_conduction_band_eV": 1.87}, {"charges": "0/-1", "above_valence_band_eV": 0.82, "below_conduction_band_eV": 1.55}]}}}, "formation_energy_from_the_elements_in_mid_gap": {"about": "The guest comes from its element at 0 K, and any atom that it replaces returns to its own, so no compound limits their chemical potentials. The Fermi level is in the middle of HSE06's gap, and each method has its own lowest charge there. The elements have r²SCAN's structures and magnetic orders in each method, but for weak moments and moves worth under 0.05 eV, and any change that r²SCAN found in a larger supercell is added in each. Unless it's noted otherwise, the r²SCAN and rev-vdW-DF2 values are VASP's, shifted by our DFT code's difference from it on single points in r²SCAN. The HSE06 value comes from the same code and supercells as its levels, with no dispersion forces. The rev-vdW-DF2 value comes from single points in VASP on r²SCAN's structures and spins, at each charge within 0.5 eV of the lowest in r²SCAN. HSE06's and rev-vdW-DF2's formation energies haven't been checked against measurements.", "r²SCAN": {"program": "VASP, shifted towards our DFT code", "charge": -1, "energy_eV": 2.57}, "HSE06": {"program": "our DFT code", "charge": -1, "energy_eV": 2.62, "by_charge_with_fermi_level_at_valence_band_top_eV": {"+1": 2.64, "0": 3.03, "−1": 3.77}}, "rev-vdW-DF2": {"program": "VASP, shifted towards our DFT code", "charge": -1, "energy_eV": 2.33}, "agreement": {"on_the_sign": "they agree", "spread_eV": 0.29, "spread_as_percent_of_the_mean_size": 12}}, "explaining_quantities": {"about": "These are for the first supercell, and the charges that came out stable, except those whose energy is only an estimate. Each functional relaxes from the last one's structure, and stops once it's predicted to gain under 8 meV more (16 in r²SCAN, after its first step), so distances may be a few hundredths of an Å off its own minimum, or still the last one's. One k-point can split bonds that should be equal, by as much as 6% for a soft centre in a narrow gap, and so a splitting of that size doesn't show a real distortion. A guest's move off its site may be false too. Orbitals are Kohn–Sham ones at the supercell's one k-point, which misses the band edges, and count from that functional's own valence-band top with no correction for the cell's charge, so they aren't transition levels. The nearest atoms needn't all be bonded.", "host_band_edges_on_r²SCAN's_structure_with_the_mean_potentials_aligned": {"r²SCAN": {"valence_band_top_eV": 0.0, "conduction_band_bottom_eV": 1.89}, "HSE06": {"valence_band_top_eV": -0.26, "conduction_band_bottom_eV": 2.03}}, "host_static_permittivity_in_r²SCAN_principal_values": [10.9, 10.9, 10.9], "r²SCAN": {"moments_and_shares": "within VASP's atomic spheres", "nearest_atoms_of_the_replaced_atom_Å": {"Ga": [2.36, 2.36, 2.36], "Al": [2.36]}, "by_charge": {"+1": {"no_atom_moved_in_this_functional": true, "nearest_atoms_Å": {"Ga": [2.55, 2.58, 2.66], "Al": [2.71]}, "guest_off_its_site_Å": 0.05, "largest_move_of_a_host_atom_Å": 0.31, "the_cell's_moment_μB": 2, "moment_on_the_guest_μB": 0.45, "highest_filled_orbital": {"eV": -0.18, "percent_on_the_guest": 28}, "lowest_empty_orbital": {"eV": 0.32, "percent_on_the_guest": 33}}, "0": {"no_atom_moved_in_this_functional": true, "nearest_atoms_Å": {"Ga": [2.52, 2.53, 2.54], "Al": [2.68]}, "guest_off_its_site_Å": 0.06, "largest_move_of_a_host_atom_Å": 0.26, "the_cell's_moment_μB": 1, "moment_on_the_guest_μB": 0.23, "highest_filled_orbital": {"eV": 0.0, "percent_on_the_guest": 30}, "lowest_empty_orbital": {"eV": 0.53, "percent_on_the_guest": 39}}, "-1": {"no_atom_moved_in_this_functional": true, "nearest_atoms_Å": {"Ga": [2.5, 2.5, 2.5], "Al": [2.54]}, "guest_off_its_site_Å": 0.02, "largest_move_of_a_host_atom_Å": 0.2, "the_cell's_moment_μB": 0, "highest_filled_orbital": {"eV": 0.2, "percent_on_the_guest": 36}, "lowest_empty_orbital": {"eV": 2.15, "percent_on_the_guest": 2}}}}, "HSE06": {"moments_and_shares": "Hirshfeld's and Voronoi's, in our DFT code", "nearest_atoms_of_the_replaced_atom_Å": {"Ga": [2.36, 2.36, 2.36], "Al": [2.36]}, "by_charge": {"+1": {"nearest_atoms_Å": {"Ga": [2.57, 2.61, 2.71], "Al": [2.74]}, "guest_off_its_site_Å": 0.07, "largest_move_of_a_host_atom_Å": 0.33, "the_cell's_moment_μB": 2, "moment_on_the_guest_μB": 0.69, "highest_filled_orbital": {"eV": -0.09, "percent_on_the_guest": 24}, "lowest_empty_orbital": {"eV": 0.78, "percent_on_the_guest": 28}}, "0": {"nearest_atoms_Å": {"Ga": [2.54, 2.54, 2.55], "Al": [2.72]}, "guest_off_its_site_Å": 0.09, "largest_move_of_a_host_atom_Å": 0.27, "the_cell's_moment_μB": 1, "moment_on_the_guest_μB": 0.35, "highest_filled_orbital": {"eV": 0.07, "percent_on_the_guest": 24}, "lowest_empty_orbital": {"eV": 0.96, "percent_on_the_guest": 29}}, "-1": {"nearest_atoms_Å": {"Ga": [2.51, 2.52, 2.52], "Al": [2.52]}, "guest_off_its_site_Å": 0.03, "largest_move_of_a_host_atom_Å": 0.19, "the_cell's_moment_μB": 0, "highest_filled_orbital": {"eV": 0.2, "percent_on_the_guest": 25}, "lowest_empty_orbital": {"eV": 2.57, "percent_on_the_guest": 1}}}}, "DD-RSH-CAM": {"moments_and_shares": "Hirshfeld's and Voronoi's, in our DFT code", "nearest_atoms_of_the_replaced_atom_Å": {"Al": [2.35], "Ga": [2.37, 2.37, 2.37]}, "by_charge": {"+1": {"nearest_atoms_Å": {"Ga": [2.58, 2.62, 2.71], "Al": [2.73]}, "guest_off_its_site_Å": 0.06, "largest_move_of_a_host_atom_Å": 0.34, "the_cell's_moment_μB": 2, "moment_on_the_guest_μB": 0.69, "highest_filled_orbital": {"eV": -0.04, "percent_on_the_guest": 25}, "lowest_empty_orbital": {"eV": 0.95, "percent_on_the_guest": 28}}, "0": {"nearest_atoms_Å": {"Ga": [2.55, 2.55, 2.56], "Al": [2.71]}, "guest_off_its_site_Å": 0.09, "largest_move_of_a_host_atom_Å": 0.28, "the_cell's_moment_μB": 1, "moment_on_the_guest_μB": 0.35, "highest_filled_orbital": {"eV": 0.13, "percent_on_the_guest": 24}, "lowest_empty_orbital": {"eV": 1.1, "percent_on_the_guest": 29}}, "-1": {"nearest_atoms_Å": {"Ga": [2.52, 2.53, 2.53], "Al": [2.53]}, "guest_off_its_site_Å": 0.02, "largest_move_of_a_host_atom_Å": 0.2, "the_cell's_moment_μB": 0, "highest_filled_orbital": {"eV": 0.25, "percent_on_the_guest": 26}, "lowest_empty_orbital": {"eV": 2.68, "percent_on_the_guest": 1}}}}}, "structure": {"host": {"relaxed_in": "r²SCAN", "relaxed_by": "our DFT code", "cell": {"a": 5.459}, "sites": [["Ga", "3c", 0, 0.5, 0.5], ["Al", "1a", 0, 0, 0], ["P", "4e", 0.25, 0.25, 0.25]], "starting_structure": "an ordered model of a disordered alloy, made by putting other elements into a structure from the Materials Project or the Crystallography Open Database and relaxing it with the learned potential PET-OMat"}, "defect_in_r²SCAN": {"supercell_vectors_Å": [[-5.459, -5.459, 5.459], [-5.459, 5.459, 5.459], [-5.459, 0.0, -10.919]], "the_16_nearest_atoms_from_the_guest_by_charge_Å": {"+1": [["Ga", -1.55, 1.4, 1.47], ["Ga", 1.55, 1.4, -1.52], ["Ga", 1.56, -1.56, 1.48], ["Al", -1.57, -1.57, -1.55], ["P", -0.01, 2.7, 2.72], ["P", -0.01, 2.69, -2.75], ["P", 2.77, 2.72, -0.02], ["P", -0.01, -2.78, 2.72], ["P", 2.77, -0.01, 2.74], ["P", -2.79, 2.72, -0.01], ["P", -2.78, -0.01, -2.78], ["P", 0.0, -2.79, -2.77], ["P", -2.81, -0.05, 2.77], ["P", -2.79, -2.81, 0.01], ["P", 2.78, -2.82, -0.04], ["P", 2.79, -0.06, -2.8]], "0": [["Ga", 1.42, 1.44, -1.5], ["Ga", -1.54, 1.43, 1.4], ["Ga", 1.41, -1.57, 1.41], ["Al", -1.56, -1.58, -1.51], ["P", 2.7, -0.05, 2.7], ["P", -0.05, 2.72, 2.72], ["P", 2.74, 2.74, -0.04], ["P", 2.73, -0.03, -2.78], ["P", -2.8, -0.03, 2.72], ["P", -2.78, -0.02, -2.77], ["P", -0.03, 2.75, -2.81], ["P", -0.01, -2.8, -2.78], ["P", -0.03, -2.83, 2.76], ["P", 2.75, -2.84, -0.03], ["P", -2.83, 2.76, -0.03], ["P", -2.81, -2.82, 0.0]], "-1": [["Ga", -1.4, 1.47, 1.45], ["Ga", 1.45, -1.42, 1.47], ["Ga", 1.45, 1.47, -1.41], ["Al", -1.46, -1.47, -1.47], ["P", -2.74, 0.04, 2.76], ["P", 2.78, 0.04, -2.73], ["P", -2.75, 0.01, -2.76], ["P", -2.75, -2.77, 0.0], ["P", 2.78, -2.75, 0.04], ["P", 0.01, -2.77, -2.76], ["P", -2.75, 2.8, 0.03], ["P", 0.03, -2.76, 2.79], ["P", 0.04, 2.8, -2.76], ["P", 2.79, 0.01, 2.8], ["P", 2.79, 2.8, 0.01], ["P", 0.01, 2.81, 2.8]]}}}, "notes": {"on all the methods": ["Charges from +3 to −1 were calculated, in a supercell of 48 atoms whose images lie 9.5 Å apart. There, at one mean-value k-point, away from Γ, VASP relaxed 45 defect structures with PBEsol, and then, with r²SCAN, the best at each charge that the defect held. A relaxation stops, often at its first step in the second functional, once it is predicted to gain under 4 meV more in the first or 8 meV in the second (16 after its first step), and that gain is counted. One that runs out of steps may have up to 50 meV left. The size correction (after Kumagai and Oba) uses a static permittivity of 10.9. Of the structures in PBEsol, 16 began from random distortions, at charges of +2, +1, 0 and −1. Where PBEsol left other forms near the best there, the lowest few were relaxed in r²SCAN too. Last, four in PBEsol began from the best structure of a nearby charge. That stage found no clearly lower state that is counted.", "Only the nearest neighbours are listed, so longer bonds may be left out.", "Every value leaves out spin–orbit coupling, which in r²SCAN narrows the host's gap by 0.02 eV (1%).", "The host was relaxed with its symmetry kept. On a coarser k-mesh that both codes took, VASP's gap with the supercell's PAW files differs from our DFT code's in HSE06 by +0.000 eV (+0.0%), and in DD-RSH-CAM by +0.007 eV (+0.3%).", "DD-RSH-CAM's share of exact exchange comes from the electronic permittivity in r²SCAN, and wasn't made self-consistent.", "The search can still miss a lower structure. In 91 settled defects of a random sample, twelve further random starting structures at each charge that they held lowered the least energy at some Fermi level by over 0.1 eV in 11, in r²SCAN's first supercell. The median of those falls was 0.4 eV (17% of the gap), and the largest 1.9 eV. Counting unstable charges too, 27 of 424 states fell by over 0.1 eV. This record's values include no such further random structures.", "To scale any error here, 0.1 eV is 4.4% of this crystal's gap in HSE06. The tests and other runs of ours that the methods' notes cite mostly used earlier builds of the programs."], "on r²SCAN": ["Aligned by the mean electrostatic potential, HSE06's valence-band top lies 0.26 eV below r²SCAN's, and its conduction-band bottom 0.14 eV above r²SCAN's, whose gap is 1.89 eV with the supercell's settings. Unless it is said below, a deep level stays put while those edges move, so its depth changes by that edge's shift.", "With r²SCAN, VASP also relaxed the states that are stable or nearly so in a larger supercell, of 96 atoms whose images lie 13.4 Å apart, and corrected them likewise. That changed their energies by −0.26 eV at +2, −0.20 eV at +1, −0.05 eV at 0 and +0.02 eV at −1. The results include those changes, while the structures and the relaxation that follows a capture are the first cell's. Any other charge takes the change of the nearest one that was repeated. Counting from the valence-band top, the first cell alone gave (+1/0) at 0.29 eV; (0/−1) at 0.72 eV. A still larger cell might move (+1/0) by up to as much again, either way.", "At a charge of −1, it has 3 Ga at 2.50 Å and 1 Al at 2.54 Å, where P had 3 Ga at 2.36 Å and 1 Al at 2.36 Å. At a charge of 0, with one unpaired electron and 41% of the atoms' spin on one Sn, it has 3 Ga at 2.53 Å and 1 Al at 2.68 Å, where P had 3 Ga at 2.36 Å and 1 Al at 2.36 Å. At a charge of +1, with two unpaired electrons and 39% of the atoms' spin on one Sn, it has 3 Ga at 2.55 to 2.66 Å and 1 Al at 2.71 Å, where P had 3 Ga at 2.36 Å and 1 Al at 2.36 Å.", "These energies put the crystal 3 meV per atom above its competing phases of other formulas, which is within the functional's error, so it is taken as level with them, which narrows the chemical potentials' range or fixes them.", "At a charge of 0 the defect can capture an electron from the conduction-band bottom, which frees 1.50 eV. Of that relaxation, 0.04 eV is the correction for the cell's size, mostly for the ions' polarisation beyond it. The motion and its forces are only those within the cell. By the forces that set off that motion, the phonons' mean energy is 37 meV, and so the Huang–Rhys factor is 6.7. That makes the band 0.22 eV wide at half its height in the cold, and 0.29 eV at 300 K. The two states' parabolas cross 1.6 eV up, which is the classical barrier to capture without light. Any error in HSE06's gap passes into these energies. Stiff modes rule the phonons' mean energy, so the Huang–Rhys factor is a lower bound. In our tests of an earlier version of this method in GaN, emission peaks were 0.15 to 0.9 eV too low, or 4 to 26% of its gap.", "The size correction reaches 1.5 eV in the first supercell, so the energy at a charge of +3 is less sure.", "The chemical potentials rest on energies at 0 K in r²SCAN, by our DFT code, of the elements, the host and any competing phases, each relaxed within its symmetry and searched for lower magnetic states in small cells. Those phases were picked from lists of known and predicted crystals by earlier calculations and learned potentials' estimates, so one may have been missed. Unmeasured cells that seem to be only the host with a little of the guest weren't counted."], "on HSE06": ["Our DFT code then relaxed the perfect cell and six of the defect's structures in HSE06, on the same lattice. The perfect cell's atoms hardly moved. The valence-band top and the gap of 2.29 eV are HSE06's by our DFT code for the crystal's own cell, whose atoms were relaxed likewise, but on a k-mesh and with its symmetry kept. That hardly changed the gap.", "At each structure's end our DFT code searched for a lower electronic state, with the net spin free. The atoms were held in that search, so it can miss a state that is lower only once they have moved. For the states that count it found none more than 0.03 eV lower.", "With r²SCAN, VASP also relaxed the states that are stable or nearly so in a larger supercell, of 96 atoms whose images lie 13.4 Å apart, and corrected them likewise. That changed their energies by −0.26 eV at +2, −0.20 eV at +1, −0.05 eV at 0 and +0.02 eV at −1. HSE06 wasn't run in that cell, and its energies at those charges are given the same changes. A still larger cell might move a level by up to as much again, either way. Any other charge takes the change of the nearest one that was repeated.", "Counting from the valence-band top, the study from r²SCAN's energies, in the same gap, has (+1/0) at 0.43 eV; (0/−1) at 0.79 eV.", "At a charge of −1, it has 3 Ga at 2.52 Å and 1 Al at 2.52 Å, where P had 3 Ga at 2.36 Å and 1 Al at 2.36 Å. At a charge of 0, with one unpaired electron and 53% of the atoms' spin on one Sn and one Al, it has 3 Ga at 2.54 Å and 1 Al at 2.72 Å, where P had 3 Ga at 2.36 Å and 1 Al at 2.36 Å. At a charge of +1, with two unpaired electrons and 34% of the atoms' spin on one Sn, it has 3 Ga at 2.57 to 2.71 Å and 1 Al at 2.74 Å, where P had 3 Ga at 2.36 Å and 1 Al at 2.36 Å.", "The defect's own relaxation in HSE06 gained 0.03 eV at +3, 0.02 eV at +2, 0.01 eV at +1, 0.01 eV at 0 and 0.00 eV at −1.", "Of that relaxation, 0.04 eV is the correction for the cell's size, mostly for the ions' polarisation beyond it. The motion and its forces are only those within the cell. By the forces that set off that motion, the phonons' mean energy is 36 meV, and so the Huang–Rhys factor is 8.9. That makes the band 0.26 eV wide at half its height in the cold, and 0.33 eV at 300 K. The two states' parabolas cross 1.2 eV up, which is the classical barrier to capture without light. Any error in HSE06's gap passes into these energies. Stiff modes rule the phonons' mean energy, so the Huang–Rhys factor is a lower bound. This hybrid's light, as it's calculated here, wasn't checked against measurement."], "on DD-RSH-CAM": ["Our DFT code then relaxed the perfect cell and six of the defect's structures in DD-RSH-CAM, on the same lattice. The perfect cell's atoms moved by up to 0.01 Å, which gained 0.01 eV, and the defect's structures were given the same moves beforehand. The valence-band top and the gap of 2.38 eV are DD-RSH-CAM's by our DFT code for the crystal's own cell, whose atoms were relaxed likewise, but on a k-mesh and with its symmetry kept. That widened the gap by 0.01 eV. DD-RSH-CAM's share of exact exchange falls from 100% at short range to 11% at long range, which is the inverse of the crystal's electronic permittivity, and is half way between at 0.4 Å.", "At each structure's end our DFT code searched for a lower electronic state, with the net spin free. The atoms were held in that search, so it can miss a state that is lower only once they have moved. For the states that count it found none more than 0.03 eV lower.", "With r²SCAN, VASP also relaxed the states that are stable or nearly so in a larger supercell, of 96 atoms whose images lie 13.4 Å apart, and corrected them likewise. That changed their energies by −0.26 eV at +2, −0.20 eV at +1, −0.05 eV at 0 and +0.02 eV at −1. DD-RSH-CAM wasn't run in that cell, and its energies at those charges are given the same changes. A still larger cell might move a level by up to as much again, either way. Any other charge takes the change of the nearest one that was repeated.", "Counting from the valence-band top, the study from r²SCAN's energies, in HSE06's gap of 2.3 eV, has (+1/0) at 0.43 eV; (0/−1) at 0.79 eV. That puts (+1/0) 1.85 eV and (0/−1) 1.50 eV below HSE06's conduction-band bottom.", "At a charge of −1, it has 3 Ga at 2.53 Å and 1 Al at 2.53 Å, where P had 1 Al at 2.35 Å and 3 Ga at 2.37 Å. At a charge of 0, with one unpaired electron and 52% of the atoms' spin on one Sn and one Al, it has 3 Ga at 2.55 Å and 1 Al at 2.71 Å, where P had 1 Al at 2.35 Å and 3 Ga at 2.37 Å. At a charge of +1, with two unpaired electrons and 34% of the atoms' spin on one Sn, it has 3 Ga at 2.58 to 2.71 Å and 1 Al at 2.73 Å, where P had 1 Al at 2.35 Å and 3 Ga at 2.37 Å.", "The defect's own relaxation in DD-RSH-CAM gained 0.03 eV at +3, 0.02 eV at +2, 0.01 eV at +1, 0.01 eV at 0 and 0.00 eV at −1.", "Of that relaxation, 0.04 eV is the correction for the cell's size, mostly for the ions' polarisation beyond it. The motion and its forces are only those within the cell. By the forces that set off that motion, the phonons' mean energy is 36 meV, and so the Huang–Rhys factor is 8.9. That makes the band 0.25 eV wide at half its height in the cold, and 0.33 eV at 300 K. The two states' parabolas cross 1.2 eV up, which is the classical barrier to capture without light. Any error in DD-RSH-CAM's gap passes into these energies. Stiff modes rule the phonons' mean energy, so the Huang–Rhys factor is a lower bound. This hybrid's light, as it's calculated here, wasn't checked against measurement."]}, "run_times": ["HSE06 single point, with a search for lower states, in our DFT code, 2 runs (48 atoms): 34 to 96 s each on 8 vCPUs (AMD EPYC).", "HSE06 relaxation, with a search for lower states, in our DFT code, 7 runs (48 atoms): 35 to 194 s each on 8 vCPUs (AMD EPYC, Intel Xeon).", "HSE06 band edges of the host in our DFT code (8 atoms): 6 s on 16 vCPUs (AMD EPYC).", "HSE06 relaxation of the host's own cell in our DFT code (8 atoms): 9 s on 8 vCPUs (AMD EPYC).", "HSE06 band edges of the host in our DFT code (8 atoms): 7 s on 8 vCPUs (AMD EPYC).", "DD-RSH-CAM single point, with a search for lower states, in our DFT code, 2 runs (48 atoms): 46 to 88 s each on 8 vCPUs (AMD EPYC).", "DD-RSH-CAM relaxation, with a search for lower states, in our DFT code, 7 runs (48 atoms): 55 to 1,076 s each on 8 vCPUs (AMD EPYC, Intel Xeon).", "DD-RSH-CAM band edges of the host in our DFT code (8 atoms): 7 s on 16 vCPUs (AMD EPYC).", "DD-RSH-CAM relaxation of the host's own cell in our DFT code (8 atoms): 35 s on 8 vCPUs (Intel Xeon).", "DD-RSH-CAM band edges of the host in our DFT code (8 atoms): 15 s on 8 vCPUs (AMD EPYC).", "HSE06 single point of a reference in our DFT code, 2 runs (2 to 4 atoms): 9 to 12 s each on 8 vCPUs (AMD EPYC).", "r²SCAN single point, with a search for lower states, in our DFT code, 4 runs (48 atoms): 27 to 64 s each on 8 vCPUs (AMD EPYC, Intel Xeon).", "r²SCAN single point of a reference in our DFT code, 2 runs (2 to 4 atoms): 3 to 5 s each on 8 vCPUs (AMD EPYC).", "G₀W₀ of the host in our DFT code (8 atoms): 8 s on 16 vCPUs (AMD EPYC).", "G₀W₀ of a doped supercell in our DFT code (48 atoms): 109 s on 16 vCPUs (AMD EPYC)."]}